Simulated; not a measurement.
{"formula": "FeTeSe", "space_group": "Pmn2_1", "property": "band gap", "method": {"name": "HSE06, without phonons or spin–orbit coupling", "program": "dft", "known_error": "In our tests HSE06 left no gap in two magnets that are measured to have one of about 1 eV or more."}, "notes": ["The calculation keeps the crystal's symmetry, so it could miss a gap that needs orbitals or charges to order, or atoms to pair.", "The remaining notes are on the crystal's structure and ground state.", "Without a U, r²SCAN can turn an insulating sulfide or selenide with moments into a metal, as r²SCAN did GaV₄S₈ in our tests, though most such metals had no gap in HSE06 either.", "r²SCAN can give a metal moments that are too large, or that the real one lacks, and can choose the wrong order."], "structure": {"cell": {"a": 3.88, "b": 5.385, "c": 6.412}, "sites": [["Fe", "2a", 0, 0.231, 0], ["Te", "2a", 0, 0.443, 0.3723], ["Se", "2a", 0, 0.0537, 0.6267]], "relaxed_in": "r²SCAN", "starting_structure": "a calculated one from the Open Quantum Materials Database"}, "values": {"band_gap_eV": 0.0}, "ground_state": {"method": "r²SCAN", "program": "dft", "energy_above_hull_meV_per_atom": 114, "band_gap_eV": 0.0, "band_gap_with_spin_orbit_eV": 0.0, "magnetic_order": "antiferromagnetic"}, "run_times": {"this_property": ["HSE06 single point with band energies, 2 runs (6 atoms, 128 k-points, bands at 8 k-points, spin-polarised): 84 to 87 s each on 16 vCPUs.", "PBEsol+U single point, 2 runs (6 atoms, 24 k-points, spin-polarised): 5 to 6 s each on 4 vCPUs (AMD EPYC).", "PBEsol+U search for the lowest filling of the orbitals (6 atoms, 24 k-points, spin-polarised, light settings): 17 s on 4 vCPUs (AMD EPYC).", "Together these used 47 vCPU-minutes."]}}